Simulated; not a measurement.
{"formula": "Pt2Si3", "space_group": "P6_3/mmc", "property": "shifts of the vibrations at Γ with pressure", "method": {"name": "harmonic modes at Γ, from force constants by perturbation theory in r²SCAN, in cells with 2% less and more volume, with the shape and atoms relaxed", "program": "The DFT code, with our own scripts for the modes and their slopes", "known_error": "In our only test on a metal, Sb, the slope was nearly twice the measured one, while in 14 insulators without moments, half of 62 measured slopes, all under 10 cm⁻¹ per GPa, were met within 0.4."}, "notes": ["A Grüneisen parameter is −d ln ν/d ln V, and a slope is that times the frequency over the bulk modulus, both at zero pressure and 0 K.", "A line whose frequency is imaginary or zero is given no shift.", "Under 50 cm⁻¹ neither a Grüneisen parameter nor a slope counts as a value, since a small error in the forces can change them much.", "In our tests, two codes' Grüneisen parameters differed by up to 0.15 for lines above 170 cm⁻¹, and mostly by up to 0.4 for those from 90 to 150, and none under 90 was compared. For a line near 90 cm⁻¹ that pressure softens fast, they were −5.9 and −4.4.", "A negative frequency is an imaginary one.", "The k-points can move a metal's low modes far: in our tests a denser mesh raised one by half in one metal, and made a large imaginary one real in another.", "The values leave out spin–orbit coupling."], "caution": "Some of these results are doubtful; see the notes after them.", "structure": {"cell": {"a": 3.91, "c": 12.011}, "sites": [["Pt", "4f", "1/3", "2/3", 0.1369], ["Si", "2b", 0, 0, 0.25], ["Si", "4f", "1/3", "2/3", 0.5648]], "relaxed_in": "r²SCAN", "starting_structure": "a calculated one from the Materials Project"}, "values": {"highest_mode_slope_cm-1_per_GPa": 3.6, "highest_mode_gruneisen_parameter": 1.83, "least_gruneisen_parameter_of_modes_from_50_cm-1": 1.6, "modes": [{"frequency_cm-1": -27, "symmetry": "E1g", "allowed_in": "Raman", "gruneisen_parameter": null, "slope_cm-1_per_GPa": null, "kinetic_energy_and_motion": "Pt 94%"}, {"frequency_cm-1": -19, "symmetry": "E2u", "allowed_in": "neither Raman nor infrared", "gruneisen_parameter": null, "slope_cm-1_per_GPa": null, "kinetic_energy_and_motion": "Pt 90%"}, {"frequency_cm-1": 46, "symmetry": "E2g", "allowed_in": "Raman", "gruneisen_parameter": null, "slope_cm-1_per_GPa": null, "kinetic_energy_and_motion": "Pt 90%"}, {"frequency_cm-1": 128, "symmetry": "B1g", "allowed_in": "neither Raman nor infrared", "gruneisen_parameter": 1.6, "slope_cm-1_per_GPa": 1.1, "kinetic_energy_and_motion": "Pt 97%"}, {"frequency_cm-1": 153, "symmetry": "A2u", "allowed_in": "infrared", "gruneisen_parameter": 4.6, "slope_cm-1_per_GPa": 3.9, "kinetic_energy_and_motion": "Si 92%; stretches Pt–Si"}, {"frequency_cm-1": 153, "symmetry": "B2u", "allowed_in": "neither Raman nor infrared", "gruneisen_parameter": 2.3, "slope_cm-1_per_GPa": 2.0, "kinetic_energy_and_motion": "Pt 89%"}, {"frequency_cm-1": 154, "symmetry": "B1g", "allowed_in": "neither Raman nor infrared", "gruneisen_parameter": 5.0, "slope_cm-1_per_GPa": 4.3, "kinetic_energy_and_motion": "Si 98%; stretches Pt–Si"}, {"frequency_cm-1": 184, "symmetry": "A1g", "allowed_in": "Raman", "gruneisen_parameter": 2.17, "slope_cm-1_per_GPa": 2.2, "kinetic_energy_and_motion": "Pt 99%"}, {"frequency_cm-1": 238, "symmetry": "E1u", "allowed_in": "infrared", "gruneisen_parameter": 2.99, "slope_cm-1_per_GPa": 4.0, "kinetic_energy_and_motion": "Si 94%; stretches Pt–Si"}, {"frequency_cm-1": 239, "symmetry": "E2g", "allowed_in": "Raman", "gruneisen_parameter": 3.0, "slope_cm-1_per_GPa": 4.0, "kinetic_energy_and_motion": "Si 96%; stretches Pt–Si"}, {"frequency_cm-1": 297, "symmetry": "E1u", "allowed_in": "infrared", "gruneisen_parameter": 1.92, "slope_cm-1_per_GPa": 3.2, "kinetic_energy_and_motion": "Si 88%; stretches Pt–Si"}, {"frequency_cm-1": 297, "symmetry": "E2u", "allowed_in": "neither Raman nor infrared", "gruneisen_parameter": 1.86, "slope_cm-1_per_GPa": 3.1, "kinetic_energy_and_motion": "Si 90%; stretches Pt–Si"}, {"frequency_cm-1": 326, "symmetry": "B1g", "allowed_in": "neither Raman nor infrared", "gruneisen_parameter": 1.86, "slope_cm-1_per_GPa": 3.4, "kinetic_energy_and_motion": "Si 99%"}, {"frequency_cm-1": 331, "symmetry": "A2u", "allowed_in": "infrared", "gruneisen_parameter": 1.71, "slope_cm-1_per_GPa": 3.2, "kinetic_energy_and_motion": "Si 90%; stretches Pt–Si"}, {"frequency_cm-1": 338, "symmetry": "B2u", "allowed_in": "neither Raman nor infrared", "gruneisen_parameter": 1.6, "slope_cm-1_per_GPa": 3.0, "kinetic_energy_and_motion": "Si 89%; stretches Pt–Si"}, {"frequency_cm-1": 341, "symmetry": "A1g", "allowed_in": "Raman", "gruneisen_parameter": 1.78, "slope_cm-1_per_GPa": 3.4, "kinetic_energy_and_motion": "Si 99%"}, {"frequency_cm-1": 344, "symmetry": "E2g", "allowed_in": "Raman", "gruneisen_parameter": 1.92, "slope_cm-1_per_GPa": 3.7, "kinetic_energy_and_motion": "Si 94%; stretches Pt–Si"}, {"frequency_cm-1": 349, "symmetry": "E1g", "allowed_in": "Raman", "gruneisen_parameter": 1.83, "slope_cm-1_per_GPa": 3.6, "kinetic_energy_and_motion": "Si 94%; stretches Pt–Si"}], "bulk_modulus_GPa": 179, "percent_change_of_axes_for_1_percent_of_volume": {"a": 0.36, "c": 0.27}}, "ground_state": {"method": "r²SCAN", "program": "dft", "energy_above_hull_meV_per_atom": 17, "magnetic_order": "none"}, "notes_on_the_results": {"notes": ["If it's really a metal, free electrons largely hide the infrared lines.", "The lowest frequency is too near zero to tell whether the crystal would distort, since for such a vibration a real one under 30 cm⁻¹ can't be told from an imaginary one.", "Its harmonic spectrum, by frozen waves, has a mode of 25i cm⁻¹ at Γ, so the crystal may distort at 0 K, and all of this is for the undistorted structure."]}, "run_times": {"this_property": ["r²SCAN relaxation in a fixed cell, 5 runs (10 atoms, 676 k-points): from 7 s (2 steps) to 12 s (4 steps) on 16 vCPUs (AMD EPYC), summing to 43 s.", "r²SCAN DFPT Γ-point phonons with their ground state, 3 runs (10 atoms, 676 k-points): 2.9 to 4.1 min each on 16 vCPUs (AMD EPYC), summing to 10 min.", "Together these used 2.9 vCPU-hours."]}}